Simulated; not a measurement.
{"step": "RhCl(PF3)2* + Si* → Rh(PF3)2* + SiCl*", "covered_by": "Si*, 8 in the cell, or 4.5 a nm²", "face": "Rh(211)", "about": "Part of a network of reactions for the thermal atomic layer deposition of Rh on itself. The slab was cut from the crystal at rev-vdW-DF2's lattice (a = 3.811 Å), and is 8.4 Å thick, with its lowest 50% of atoms held. It has (111) terraces three atoms wide, between (100) steps. In rev-vdW-DF2's tests of this slab with Cl, CO and an adatom, a finer k-mesh than the energies' moved an energy of adsorption by up to 0.02 eV (1.3%), a wider cell (where the site was the same) by 0.006 eV (0.4%), and more held layers by 0.03 eV (1.7%), where the percentages are of those energies' mean size. The clean slab has no moment in rev-vdW-DF2, but r²SCAN+rVV10 has a magnetic state that is 2 meV an atom lower, which isn't used.", "method": "Plane-wave PAW DFT in our DFT code. rev-vdW-DF2 made the structures and vibrations, from starts that learned potentials proposed, and r²SCAN+rVV10, optB88-vdW and RPBE are single points on those structures. optB88-vdW is close kin to rev-vdW-DF2, so their agreement shows little. RPBE has no dispersion, so it binds large fragments too weakly, to the slab and to each other. A star marks what is adsorbed. Energies are electronic, with no zero-point energy unless they say so. PET-MAD ran with D3 dispersion. The slab is Rh120, with its lowest 60 atoms held, in a cell of 1.78 nm² by 27.5 Å, with a dipole correction. Its k-mesh is 2×2 shifted for structures and 2×2 shifted for energies, which are extrapolated from a Gaussian smearing of 0.2 eV. Each energy had a search for lower electronic states. rev-vdW-DF2's also tested for a magnet, and the other methods have spin only where it found one. In a bond or a structure the slab's atoms are marked (s) and the layer's (l), and z is from the slab's highest atom under the layer alone. Atoms count as bonded within 1.22 times the sum of their covalent radii plus 0.1 Å, and hollows of different stacking aren't told apart. Wavenumbers are with the slab held still, so by the reduced mass the stretch of a bond to one of its atoms is too low, by up to about half where that atom is much the lighter. The layer is held still too, so the stretch of a heavy atom's bond to one of its light atoms can be several times too low. The layer serves as the surface. Its atoms stay near their places in the lowest arrangement found in which all touch the slab, and none of the slab's moves by over about 1.8 Å. Each energy is taken against that layer alone. Whatever the equation names is added to the whole layer. Whether such a layer would form, or last at a process's temperature, isn't tested here. Each reactant and product is at its lowest found, in a cell of its own with the whole layer.", "the_layer_alone_in_rev-vdW-DF2": {"copies_by_their_bonds": {"Si to 5 Rh": 8}, "contacts_of_bonding_length_between_copies": {"Si–Si": 6}}, "search": "The learned potential PET-MAD began 18 scans and 40 guesses with the bonds half made, and refined the lowest. Another search began from a low pose of RhCl(PF3)2* that DFT had relaxed. DFT tried only the lowest few paths, and a lower one may exist. Moves between sites are taken to be faster than the step.", "known_errors": ["Against 15 barriers of small molecules on Ru, Rh, Ir and NiAl, derived from measurements (three are those of functionals that match molecular beams, one of them RPBE), the mean absolute error was 0.41 eV (46% of the mean size) in rev-vdW-DF2, 0.50 (55%) in r²SCAN+rVV10, 0.35 (39%) in optB88-vdW and 0.16 (18%) in RPBE. On average rev-vdW-DF2 put the 7 from the gas 0.56 eV (77%) too low, the 5 splittings on the surface 0.29 eV (31%) too low and the 3 recombinations 0.28 eV (22%) too high. In rev-vdW-DF2, 29 differences between them of over 0.2 eV (0.87 on average) were 58% off, and 86% had the right sign. So rev-vdW-DF2 missed our pass mark (0.2 eV and 25%, with differences under 50% off and 85% right in sign). RPBE met it. Trends between faces are barely tested. No measured case had a halogen, a precursor or a large ligand, or was on Mo or a silicide.", "In all 26 whole reactions that were checked against tabulated enthalpies (of metal halides, carbonyls and RuO₄), all four methods put the way from the gaseous precursor to the film too far uphill, by a mean 1.6 to 1.9 eV a molecule (47% to 57% of the mean size). Their spread doesn't show this error, and how it's shared among the steps is unknown.", "That check is of clean faces. Among spectators only two values were checked, water's binding among O on Ru and CO's barrier to burning among O on Rh (with 0.44 of a layer, against the measured 0.5), and the mean absolute error was 0.18 eV (20% of the mean size) in rev-vdW-DF2, 0.33 (37%) in r²SCAN+rVV10, 0.18 (21%) in optB88-vdW and 0.27 (30%) in RPBE. These are too few for a pass.", "A lower arrangement may exist. A fragment that is no step's reactant has seldom had such a start.", "Of 161 random states and tops on covered faces, a search twice as long from another seed found one lower by over 0.1 eV for 29 (18%), by 1.12 eV at most, and only a higher one for 25. It found one for 1 of the 2 that had none.", "In 14 random cases with no spin in the narrower cells, VASP's r²SCAN+rVV10 gave the saddles' heights over their two ends within 0.008 eV of this program's on average (1.0% of their mean size), and 0.04 eV at worst."], "outcome": "The top is a saddle that was converged on DFT's forces, with a negative curvature along its mode. DFT relaxations from its two sides gave the structures before and after it. Those could stop at 0.05 eV/Å, so either may be a shelf and no true minimum.", "top_above_the_reactants_eV": {"covered": {"rev-vdW-DF2": 0.77, "r²SCAN+rVV10": 1.0, "optB88-vdW": 0.61, "RPBE": 0.85, "range": "0.39 eV, 48% of their mean size (0.39 eV without RPBE)"}}, "rates": {"about": "By transition-state theory, at kT/h over the highest in free energy of the top and the two sides, with no tunnelling, diffusion or count of equivalent paths. Where two fragments meet, a constant is per site, and is to be multiplied by both coverages. The adsorbate's atoms vibrate harmonically on a rigid slab, with imaginary modes and those under 50 cm⁻¹ raised to that, which understates the entropy of what is loosely bound. They leave out the layer's own vibrations and the entropy of its arrangements. The products apart have no energy here, so no rise to them is counted.", "°C": [200, 300, 400], "forward": {"rev-vdW-DF2_zero_point_change_to_the_top_eV": -0.02, "rev-vdW-DF2_prefactor_over_the_top_at_300_°C_per_s": "5.5e+12", "log10_rate_constant_per_s": {"rev-vdW-DF2": [4.7, 6.1, 7.1], "r²SCAN+rVV10": [2.2, 4.1, 5.4], "optB88-vdW": [6.4, 7.5, 8.3], "RPBE": [3.8, 5.4, 6.5], "range": [4.2, 3.4, 2.9], "range_without_RPBE": [4.2, 3.4, 2.9]}}}, "in_rev-vdW-DF2": {"apart": {"RhCl(PF3)2*": "Rh to 2 Rh and 2 Si; Cl to 2 Rh", "Si*": "Si to 5 Rh and 2 Si"}, "along_the_path": {"before": {"eV_against_the_top_on_the_structures_mesh": -0.24, "parting_Rh1–Cl2_Å": 2.68, "forming_Cl2–Si11_Å": 4.38, "bonded": "Rh to 2 Rh and 2 Si; Cl to 2 Rh; Si to 3 Rh"}, "top": {"eV_against_the_top_on_the_structures_mesh": 0.0, "parting_Rh1–Cl2_Å": 3.61, "forming_Cl2–Si11_Å": 2.93, "bonded": "Rh to 2 Rh and 2 Si; Cl to 1 Rh; Si to 3 Rh"}, "after": {"eV_against_the_top_on_the_structures_mesh": -0.02, "parting_Rh1–Cl2_Å": 3.94, "forming_Cl2–Si11_Å": 2.35, "bonded": "Rh to 2 Rh and 2 Si; Cl to 1 Rh; Si to 3 Rh"}}, "at_the_top": {"bonds_to_the_slab_Å": {"Rh1–Si(l)": [2.43, 2.48], "Rh1–Rh(s)": [2.69, 2.85], "Cl2–Rh(s)": [2.36], "Si11–Rh(s)": [2.35, 2.35, 2.41]}, "own_bonds_Å": {"Rh1–P4": 2.22, "F3–P4": 1.58, "P4–F5": 1.57, "P4–F6": 1.58, "Rh1–P8": 2.22, "F7–P8": 1.58, "P8–F9": 1.58, "P8–F10": 1.58}, "bader_charge_e": -0.01, "bader_charges_e": {"Rh1": -0.34, "Cl2": -0.48, "F3": -0.79, "P4": 2.45, "F5": -0.79, "F6": -0.8, "F7": -0.8, "P8": 2.41, "F9": -0.81, "F10": -0.79, "Si11": 0.73}, "work_function_eV": {"the_layer_alone": 5.2, "with_it": 5.35}, "wavenumbers_cm-1": "14i 33 35 41 44 55 79 84 91 95 126 142 162 179 182 197 212 239 243 269 306 329 347 358 362 476 488 789 802 817 818 833 848", "structure_Å": "Rh1 0.00 0.00 1.56; Cl2 2.57 -2.41 2.31; F3 -1.82 -0.91 4.07; P4 -0.43 -1.19 3.38; F5 0.49 -1.01 4.64; F6 -0.51 -2.77 3.39; F7 1.85 2.44 2.97; P8 0.40 1.89 2.67; F9 -0.29 3.24 2.25; F10 -0.11 1.88 4.17; Si11 2.10 -5.12 1.29; Rh(s) 0.49 1.34 -0.72; Rh(s) 1.04 -1.31 -0.75; Si(l) -1.94 0.91 0.42; Si(l) -1.31 -1.73 0.37; Rh(s) 3.59 -2.20 0.19; Rh(s) 1.51 -3.97 -0.67; Rh(s) 2.01 -6.67 -0.56; Rh(s) 4.02 -4.89 -0.05"}}, "notes": ["The equation's Si* is a further atom on the whole layer, which is often bound more weakly than the layer's own, and its coverage isn't the layer's. Handing the same piece to the layer's own atoms is another step, the plain splitting.", "Some of the clean face's values are from a cell of another width."], "doubts": ["Some of these results are doubtful; see the notes after them."], "notes_on_the_results": {"doubts": ["RhCl(PF3)2* is 0.23 eV higher in rev-vdW-DF2 in the lowest pose found with no bond past the usual limit.", "On PET-MAD 50 of 112 starts of RhCl(PF3)2* broke up, so it may split as it lands. Its state is only the lowest that stayed whole.", "RhCl(PF3)2* on the clean face is 0.16 eV higher in rev-vdW-DF2 in the lowest pose found with no bond past the usual limit.", "In rev-vdW-DF2 3 of 5 starts of RhCl(PF3)2* on the clean face didn't stay as they were. The lowest of those became Rh(PF3)* + PF3* + Cl*, 0.68 eV below the given state, which may be short-lived.", "On PET-MAD 63 of 112 starts of RhCl(PF3)2* on the clean face broke up, so it may split as it lands. Its state is only the lowest that stayed whole."]}, "run_times": ["a search for a fragment's layers with the learned potential PET-MAD (162 atoms): 6,352 s on 16 vCPUs (Intel Xeon).", "anneals by molecular dynamics, and relaxations with a learned potential, and not DFT (128 atoms): 90 s on one shared H100.", "relaxations with a learned potential, and not DFT (128 atoms): 1 s on one shared H100.", "rev-vdW-DF2 relaxation of a slab in our DFT code, 4 runs (128 atoms): 144 to 336 s each on 16 vCPUs (AMD EPYC, Intel Xeon).", "rev-vdW-DF2 single point on a slab in our DFT code, with a search for lower electronic states, 4 runs (128 to 139 atoms): 108 to 874 s each on 16 vCPUs (AMD EPYC).", "a search for a fragment's poses with the learned potential PET-MAD (138 atoms): 3,753 s on 16 vCPUs (Intel Xeon).", "a search for a step's saddles with the learned potential PET-MAD, 2 runs (139 atoms): 2,432 to 2,845 s each on 16 vCPUs (AMD EPYC).", "rev-vdW-DF2 search for a saddle and its ends in our DFT code, with the learned potential PET-MAD choosing the steps, 2 runs (139 atoms): 2,693 to 2,807 s each on 16 vCPUs (AMD EPYC).", "r²SCAN+rVV10 single point on a slab in our DFT code, with a search for lower electronic states, 2 runs (128 to 139 atoms): 293 to 305 s each on 16 vCPUs (AMD EPYC).", "optB88-vdW single point on a slab in our DFT code, with a search for lower electronic states, 2 runs (128 to 139 atoms): 101 to 135 s each on 16 vCPUs (AMD EPYC).", "RPBE single point on a slab in our DFT code, with a search for lower electronic states, 2 runs (128 to 139 atoms): 199 to 202 s each on 16 vCPUs (Intel Xeon).", "rev-vdW-DF2 force constants of an adsorbate by finite differences in our DFT code, 2 runs (139 atoms): 4,102 to 5,004 s each on 16 vCPUs (Intel Xeon)."]}